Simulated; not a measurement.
{"formula": "SrMn2S4", "space_group": "Fdd2", "property": "Bader charges", "method": {"name": "r²SCAN, with Bader's analysis of the density", "program": "our DFT code", "known_error": "In our tests on over 100 crystals, our DFT code's and VASP's mean charges of an element differed by 0.01 e in the median, and by about 0.3 e at most, in perchlorates, where our DFT code's match a calculation with all the electrons."}, "notes": ["A Bader charge is not an oxidation state: in a salt it's usually smaller, and in an alloy it also counts how the atoms share the space.", "Our own script averages the atoms' charges, and gives any maximum of the density on a bond between two like atoms of a non-metal or metalloid to those atoms.", "The remaining notes are on the crystal's structure and ground state.", "r²SCAN can choose the wrong magnetic order, or give one to a crystal that really has none."], "caution": "The crystal's structure or ground state is in some doubt; see the notes after the results.", "structure": {"cell": {"a": 11.177, "b": 14.021, "c": 7.877}, "sites": [["Sr", "8a", 0, 0, 0], ["Mn", "16b", 0.0977, 0.0984, 0.5883], ["S", "16b", 0.0503, 0.1249, 0.305], ["S", "16b", 0.111, 0.4172, 0.1168]], "relaxed_in": "r²SCAN", "starting_structure": "a calculated one from the Alexandria database"}, "values": {"mean_charges_e": {"Sr": 1.56, "Mn": 1.3, "S": -1.04}, "mean_basin_volumes_Å3": {"Sr": 18.2, "Mn": 11.7, "S": 28.2}}, "ground_state": {"method": "r²SCAN", "program": "our DFT code", "energy_above_hull_meV_per_atom": 40, "magnetic_order": "antiferromagnetic"}, "notes_on_the_results": {"notes": ["The remaining notes are on the crystal's structure and ground state.", "Without a U, the gap in r²SCAN of a compound with moments on an open d shell can be several times too narrow."]}, "run_times": {"this_property": ["Our DFT code, r²SCAN single point with Bader charges (14 atoms, 144 k-points, spin-polarised): 50 s on 16 vCPUs (AMD EPYC)."]}}